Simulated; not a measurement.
{"formula": "LuNpPO", "space_group": "Pmc2_1", "property": "plasma frequency and Fermi velocity", "method": {"name": "r²SCAN", "program": "The DFT code and BoltzTraP2 26.3.1", "known_error": "In our tests on 28 metals, its plasma frequencies missed the measured ones by 13% in the median and were mostly too high, most of all in the magnets Fe and FeSn, at 1.7 and 2.6 times the measured."}, "notes": ["BoltzTraP2 interpolated the bands from 266 irreducible k-points. The sums over the Fermi surface are at 300 K, without spin–orbit coupling. The plasma frequency is Drude's, unscreened. All electrons are taken to have one mean free path λ, which isn't calculated. Correlations that make electrons heavier are left out.", "In reality an actinide's 5f bands are much changed by spin–orbit coupling and by correlation, which are left out, so these figures are only a rough guide wherever those bands reach the Fermi level.", "These are the figures of the magnetic order that is given, and can change much with that order.", "The remaining notes are on the crystal's structure and ground state.", "A partly filled 5f shell has several states in r²SCAN, and a calculation can end in one that is up to 0.1 eV per atom above the lowest, with another gap and another ranking of the magnetic orders. In our tests, r²SCAN's volumes for metals with moments on uranium, plutonium or americium ran from 6% too small to 15% too large.", "The ground state's moments on neptunium are the spins alone, without the orbital moments that spin–orbit coupling brings. The real moments on neptunium, and their order, may be quite different, and in many such metals they vanish.", "DFT can miss strong correlation in the 5f bands of neptunium, so the real states at the Fermi level may be quite different.", "r²SCAN can give a metal moments that are too large, or that the real one lacks, and can choose the wrong order."], "caution": "Some of these results are doubtful; see the notes after them.", "structure": {"cell": {"a": 4.155, "b": 7.466, "c": 5.833}, "sites": [["Lu", "2a", 0, 0.1195, 0], ["Np", "2b", 0.5, 0.2934, 0.4423], ["P", "2b", 0.5, 0.3337, 0.9372], ["O", "2a", 0, 0.1573, 0.3694]], "relaxed_in": "r²SCAN", "starting_structure": "a calculated one from the Open Quantum Materials Database"}, "values": {"plasma_frequency_eV": 0.84, "rms_fermi_velocity_1e5_m_per_s": 1.49, "resistivity_times_mean_free_path_1e-16_ohm_m2": 121, "lowest_plasma_frequency_eV": 0.56, "highest_plasma_frequency_eV": 1.2, "resistivity_times_mean_free_path_along_best_axis_1e-16_ohm_m2": 66.9, "resistivity_times_mean_free_path_along_worst_axis_1e-16_ohm_m2": 227}, "ground_state": {"method": "r²SCAN", "program": "dft", "energy_above_hull_meV_per_atom": 318, "magnetic_order": "antiferromagnetic"}, "notes_on_the_results": {"notes": ["The plasma frequency is 1.20 eV along c, 0.60 along b and 0.56 along a, with a root mean square of 0.84. On their own k-mesh, these sums have 0.27 states per eV and atom at the Fermi level.", "The resistivity times λ is 66.9 × 10⁻¹⁶ Ω m² along c, 184 along b and 227 along a, with a harmonic mean of 121.", "In this method it has few carriers, whose number rests on a slight overlap of the bands, so these figures are only rough.", "The remaining notes are on the crystal's structure and ground state.", "Spin–orbit coupling takes the ground state's density of states at the Fermi level from 0.26 to 0.19 per eV per atom."]}, "run_times": {"this_property": ["r²SCAN single point with band energies, 5 runs (16 atoms, 336 k-points, spin-polarised): from 3.6 min (bands at 45 k-points) to 13 min (bands at 320 k-points) on 16 vCPUs (Intel Xeon), summing to 40 min.", "BoltzTraP2, band interpolation and Boltzmann transport, 3 runs (16 atoms, 12 bands): from 2 s (266 irreducible k-points) to 3 s (106 irreducible k-points) on 4 vCPUs (AMD EPYC), summing to 8 s.", "Together these used 11 vCPU-hours."]}}